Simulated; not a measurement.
{"formula": "Sr2ZnSi2O7", "space_group": "P-42_1m", "property": "point defect", "of": {"defect": "N on O's site", "site": ["O", "2c", 0, 0.5, 0.8393]}, "method": {"name": "DD-RSH-CAM supercell at one k-point, with the atoms held where r²SCAN left them after a search in PBEsol, and corrected for its size", "program": "VASP 6.6.1, with our DFT code for the band gap and the permittivities, and pydefect 0.10.1 for the correction", "known_error": "Four deep acceptors' levels were 0.4 to 1.2 eV deeper than measured."}, "notes": ["Only the nearest neighbours are listed, so longer bonds may be left out.", "In our tests on nine oxides of Zn, Cd or main-group metals, DD-RSH-CAM's gap was always wider than the measured one, by 0.7 eV on average. So this gap may be too wide, and levels may lie nearer one edge or both than is given.", "The remaining notes are on the crystal's structure and ground state.", "The gap in r²SCAN is typically 20 to 30% too narrow, by our tests."], "caution": "Some of these results are doubtful; see the notes after them.", "values": {"host_band_gap_eV": 8.18, "stable_charges": null, "transition_levels": [{"charges": "+1/0", "above_valence_band_eV": null, "below_conduction_band_eV": null}, {"charges": "0/-1", "above_valence_band_eV": 3.87, "below_conduction_band_eV": 4.3}]}, "structure": {"cell": {"a": 8.002, "c": 5.169}, "sites": [["Sr", "4e", 0.1655, 0.6655, 0.4931], ["Zn", "2a", 0, 0, 0], ["Si", "4e", 0.3613, 0.8613, 0.0529], ["O", "2c", 0, 0.5, 0.8393], ["O", "4e", 0.3603, 0.8603, 0.7432], ["O", "8f", 0.0799, 0.1903, 0.8012]], "relaxed_in": "r²SCAN", "starting_structure": "a calculated one from the Materials Project"}, "ground_state": {"method": "r²SCAN", "program": "our DFT code", "energy_above_hull_meV_per_atom": 0, "magnetic_order": "none"}, "notes_on_the_results": {"notes": ["Charges from +1 to −1 were calculated, in a supercell of 48 atoms whose images lie 9.5 Å apart. There, at one mean-value k-point, away from Γ, VASP relaxed ten defect structures with PBEsol, and then, with r²SCAN, the best at each charge that the defect held. A relaxation stops, often at its first step in the second functional, once it is predicted to gain under 4 meV more in the first or 8 meV in the second, and that gain is counted. One that runs out of steps may have up to 50 meV left. The size correction (after Kumagai and Oba) uses a static permittivity of 6.9 to 8.8 by axis. Of three sites it is on the one that is lowest at a charge of −1, by 0.46 and 0.85 eV in PBEsol. Its other charges were started only there, and on another site its levels may differ.", "VASP then ran DD-RSH-CAM on three of the defect's structures and on the perfect cell, with the atoms held. Those are the states that were stable in r²SCAN or might become so, and the hybrid hasn't tested any other charge. The valence-band top is the perfect cell's highest level, moved by r²SCAN's step from its k-point to the true top, and the gap of 8.2 eV is DD-RSH-CAM's by our DFT code. DD-RSH-CAM's share of exact exchange falls from 100% at short range to 35% at long range, which is the inverse of the crystal's electronic permittivity, and is half way between at 0.3 Å.", "The study in r²SCAN has these doubts. At a charge of +1, but for the move of the valence-band top to HSE06's, holes are bound hardly more deeply than in the perfect crystal, if at all, and may lie on the host. So that charge isn't counted. Whether a charge more positive than 0 is stable isn't known, since that turns on an energy that this method can't give. The hybrid ran only on its structures, so a level beside a charge of +1 isn't settled here either.", "As the Fermi level rises through the gap, the defect's charge seems to go from +1 to 0, then −1. (+1/0) isn't settled, and came out 0.18 eV above the valence-band top and 7.99 eV below the conduction-band bottom. (0/−1) lies 3.87 eV above the valence-band top and 4.30 eV below the conduction-band bottom.", "Counting from the valence-band top, the study from r²SCAN's energies, in HSE06's gap of 5.8 eV, has (+1/0) at 0.18 eV; (0/−1) at 2.15 eV. That puts (+1/0) 5.63 eV and (0/−1) 3.66 eV below HSE06's conduction-band bottom. Not all of that study's levels are settled.", "At a charge of −1, it has 2 Si at 1.65 Å and 2 Sr at 2.51 Å, where O had 2 Si at 1.67 Å and 2 Sr at 2.59 Å. At a charge of 0, with one unpaired electron and 73% of the atoms' spin on one N, it has 2 Si at 1.71 Å, where O had 2 Si at 1.67 Å. At a charge of +1, it has 2 Si at 1.70 Å, where O had 2 Si at 1.67 Å.", "At a charge of +1, DD-RSH-CAM leaves a force of 3.1 eV/Å, net of any in the perfect cell, on an atom, so that state might gain up to some tenths of an eV by relaxing."]}, "run_times": {"this_property": ["Our DFT code, r²SCAN DFPT permittivity and Born charges with their ground state (24 atoms, 24 k-points, further k-points of its own for the field's response): 17 s on 16 vCPUs (AMD EPYC).", "Our DFT code, RPA@r²SCAN dielectric matrix at one q-point with its ground state (24 atoms, 2 k-points, 1,381 empty bands, 150 eV screening cutoff): 28 s on 16 vCPUs (AMD EPYC).", "Our DFT code, DD-RSH-CAM single point (24 atoms, 16 k-points): 37 s on 16 vCPUs (AMD EPYC).", "Our DFT code, r²SCAN single point (24 atoms, 24 k-points): 7 s on 4 vCPUs (AMD EPYC 9R45).", "Our DFT code, HSE06 single point (24 atoms, 16 k-points): 37 s on 16 vCPUs (Intel Xeon).", "Our DFT code, r²SCAN single point with band energies (24 atoms, 54 k-points, bands at 4 k-points): 20 s on 4 vCPUs (Intel Xeon).", "Our DFT code, r²SCAN DFPT Γ-point phonons, permittivity and Born charges with their ground state (24 atoms, 24 k-points, further k-points of its own for the field's response): 2.5 min on 4 vCPUs (Intel Xeon 6975P-C).", "pydefect, finite-size charge corrections, 12 runs: 2 to 3 s each on 4 vCPUs (AMD EPYC), summing to 26 s.", "Its runs, timed or not, include those on the perfect crystal, and the semilocal search for the defect's structures."]}}